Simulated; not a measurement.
{"molecule": "GaMe2(NH3)", "what": "The cross section and rate for the ionisation of amminedimethylgallium by electrons, with its polarisability, in the gas", "formula": "C2H9GaN", "ligands": {"Me": "methyl", "NH3": "ammine"}, "about": "Each species is calculated as one molecule in vacuum, in its lowest form found. Molecules are chosen to fill series, and some have never been made.", "series": ["The ions of MMe2(NH3), in the gas", "The ions of Ga(NH3)X2, in the gas", "The ions of GaMe2L (L neutral), in the gas", "The ions of GaMeₙ(NH3), in the gas"], "method": {"structure": "The lowest form found of the neutral, a doublet, from starts that the learned potential OrbMol-v2 proposed. It was relaxed in ωB97X-D3(BJ), in PySCF.", "cross_section": "The binary-encounter-Bethe (BEB) model of Kim and Rudd (Phys. Rev. A 50, 3954), a formula with no fitted constant, on the binding and kinetic energies of Hartree–Fock orbitals from PySCF 2.15.1. Those are in def2-TZVP. The level with the largest share (99%) of the orbital that ωB97X-D3(BJ)'s ion lacks is moved to ωB97M-V's vertical ionisation energy, as is any that lies above that, and the others keep Hartree–Fock's energies, which are often too deep. The rates depend strongly on those levels, so they're rougher than the peak. It's the total over all the ions that a collision gives, but leaves out excitation followed by autoionisation. Orbitals of like energies are listed together. Atoms beyond Ne have that basis uncontracted, and SBKJC core potentials, after Huo and Kim (Chem. Phys. Lett. 319, 576). Ionisation from those cores is left out.", "on_G₀W₀'s_levels": "The same sum, on ωB97X-D3(BJ)'s orbitals in that basis, with their binding energies from PySCF's G₀W₀ (density-fitted, by analytic continuation), and with no level moved. Each estimates a band of the photoelectron spectrum, without spin–orbit coupling, though beyond about 20 eV a real band often breaks up into satellites. Levels that DFT puts deeper than 40 eV only keep DFT's energies, and are marked so. A level's make-up is Löwdin's, in the free atoms' orbitals. Each spin has levels of its own, which only roughly stand for the ion's multiplets.", "dipole_and_polarisability": "ωB97M-V without its VV10 term, in PySCF, with all electrons in x2c-TZVPPall and diffuse functions. The polarisability is the electronic part alone, from the dipole in small static fields."}, "checks_against_measurements": ["On 13 measured peak cross sections of main-group molecules (etchants, CO2 and halides of Si, Ga, Ge and Sn), BEB on Hartree–Fock's levels is off by a mean of 1.54 Å² (20.6%), and it misses the limits that were set beforehand (20% in values, 50% in their differences, and 85% of those with the right sign). Its mean signed error is -9.8%, and its largest is 3.71 Å². Its differences between related molecules are 38% off, and 10 of the 11 that are clearly not zero have the right sign. On those 13, BEB on G₀W₀'s levels is off by 22.7%, and misses the limits too. On 7 more (alcohols, oxides of nitrogen and C2H2), which are too few to judge, the two are off by 12.5% and 20.6%, or 16.1% and 19.5% with a rough value for SiMe4.", "The rates, and the cross sections away from the peak, aren't checked.", "On 240 measured photoelectron bands up to 20 eV, of 50 small closed-shell molecules with no metal (matched in order), G₀W₀ is off by a mean of 0.24 eV (1.6%) and at most 1.0 eV, which passes the limit of 3% that was set beforehand. On 58 measured first bands of closed shells, many with heavy atoms, G₀W₀ is off by a mean of 0.15 eV (1.3%) and at most 0.5 eV, which passes the limit of 3% that was set beforehand. Radicals' aren't checked.", "On 16 measured polarisabilities (of hydrides, halides, three metallocenes and OsO4), ωB97M-V is off by a mean of 0.31 Å³ (3.6%), which passes the limit of 6% that was set beforehand, as do its trends. It had no case like this one, so this counts as unchecked."], "vertical_ionisation_energy_eV": {"ωB97M-V": 5.97, "PBE0-D3(BJ)": 6.0, "r²SCAN-D4": 6.08, "B2GP-PLYP-D3(BJ)": 5.96, "CCSD(T)": 6.01}, "Hartree–Fock_orbitals_[binding_eV,kinetic_eV,electrons]": [[6.5, 21.9, 1, "moved to the ionisation energy"], [9.4, 33.4, 1], [10.0, 33.7, 1], [11.6, 35.6, 1], [12.2, 37.5, 1], [13.9, 25.8, 5], [14.2, 24.9, 3], [15.4, 35.0, 1], [15.9, 32.5, 1], [19.1, 36.4, 4], [24.0, 36.9, 3], [24.4, 35.5, 1], [30.3, 348.7, 10], [33.1, 53.5, 2], [121.5, 166.8, 6], [177.5, 88.6, 2], [304.1, 436.0, 4], [424.9, 601.8, 2]], "BEB_cross_section_Å²": {"8 eV": 0.586, "10 eV": 1.12, "12 eV": 1.8, "15 eV": 3.08, "20 eV": 5.78, "30 eV": 9.51, "50 eV": 12.5, "70 eV": 13.0, "100 eV": 12.5, "200 eV": 9.9, "500 eV": 5.93, "1000 eV": 3.67}, "its_peak": {"eV": 70, "Å²": 13.0}, "BEB_rate_coefficient_for_Maxwellian_electrons_m³_per_s": {"kT = 2 eV": {"value": 1.4e-15, "with_the_methods'_highest_and_lowest_ionisation_energies": [1.3e-15, 1.4e-15]}, "kT = 3 eV": {"value": 6.2e-15, "with_the_methods'_highest_and_lowest_ionisation_energies": [5.9e-15, 6.2e-15]}, "kT = 5 eV": {"value": 2.6e-14, "with_the_methods'_highest_and_lowest_ionisation_energies": [2.5e-14, 2.6e-14]}, "kT = 10 eV": {"value": 1e-13, "with_the_methods'_highest_and_lowest_ionisation_energies": [1e-13, 1e-13]}}, "on_G₀W₀'s_levels": {"G₀W₀_levels_[binding_eV,kinetic_eV,electrons,make-up]": [[6.1, 24.3, 1, "54% Ga 4p, 21% Ga 4s"], [8.9, 35.7, 1, "73% C 2p"], [9.3, 36.4, 1, "74% C 2p"], [10.9, 40.9, 1, "41% C 2p, 30% N 2p"], [11.3, 42.5, 1, "36% N 2p, 35% C 2p"], [13.1, 26.7, 5, "58% C 2p, 38% H 1s"], [13.4, 25.9, 3, "57% C 2p, 36% H 1s"], [14.3, 32.5, 2, "49% N 2p, 20% C 2p"], [18.1, 37.6, 4, "66% N 2p, 31% H 1s"], [21.2, 49.8, 4, "47% C 2s, 37% H 1s"], [24.4, 345.3, 10, "98% Ga 3d"], [29.2, 50.7, 2, "60% N 2s, 34% H 1s"], [103.6, 165.6, 6, "100% Ga 3p", "DFT's"], [154.4, 87.9, 2, "99% Ga 3s", "DFT's"], [278.3, 435.5, 4, "99% C 1s", "DFT's"], [393.5, 601.4, 2, "100% N 1s", "DFT's"]], "BEB_cross_section_Å²": {"8 eV": 0.495, "10 eV": 1.08, "12 eV": 1.83, "15 eV": 3.46, "20 eV": 6.43, "30 eV": 10.5, "50 eV": 13.7, "70 eV": 14.2, "100 eV": 13.6, "200 eV": 10.8, "500 eV": 6.53, "1000 eV": 4.05}, "its_peak": {"eV": 69, "Å²": 14.2}, "BEB_rate_coefficient_for_Maxwellian_electrons_m³_per_s": {"kT = 2 eV": 1.4e-15, "kT = 3 eV": 6.3e-15, "kT = 5 eV": 2.8e-14, "kT = 10 eV": 1.2e-13}, "agreement": "Its first level, at 6.09 eV, is 2% above ωB97M-V's vertical ionisation energy. Its peak is 9% above that on Hartree–Fock's levels, and its rate at kT = 3 eV is 2% above theirs."}, "in_ωB97M-V": {"dipole_moment_D": 4.32, "mean_polarisability_Å³": 12.8}, "atoms_in_ωB97X-D3(BJ)_Å": "Ga 0.000 0.000 0.000; C 0.217 -0.226 1.980; H 0.083 -1.283 2.261; H 1.233 0.072 2.298; H -0.513 0.362 2.560; C 1.526 -0.589 -1.159; H 1.465 -0.186 -2.183; H 1.542 -1.688 -1.240; H 2.492 -0.278 -0.721; N 0.458 2.170 -0.060; H -0.206 2.698 0.496; H 0.430 2.522 -1.012; H 1.389 2.334 0.313", "run_times": ["ωB97X-D3(BJ) relaxations of a neutral species, with its vibrations, and its single points in four functionals and with spin–orbit coupling, and its ions at that structure, its Hartree–Fock orbitals and its dipole in small fields, in PySCF (13 atoms): 573 s on 4 vCPUs (AMD EPYC).", "ωB97X-D3(BJ) single points of a neutral and its cation, with the neutral's Hartree–Fock orbitals and G0W0 levels, in PySCF (13 atoms): 116 s on 4 vCPUs (AMD EPYC)."]}